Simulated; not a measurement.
{"formula": "Cs2Li3GaO4", "space_group": "Ibam", "property": "phonon spectrum", "method": {"name": "harmonic phonons by finite displacements in r²SCAN", "program": "The DFT code for the forces and phonopy 4.13 for the interpolation, with our own scripts for the force constants and sums", "known_error": "In our tests of r²SCAN on insulators without moments, the highest optical frequency at Γ, without any longitudinal shift, was typically 1.3% from the measured one (91 crystals) and the entropy at 298 K 1.2% (62), with nine in ten within about 6 and 4%, but one soft polar mode was 30% too low."}, "notes": ["The force constants are from frozen waves at 5 distinct wavevectors, on a superlattice that is at least 10 Å across.", "The LO–TO splitting is from Born charges and ε∞ found by perturbation theory with r²SCAN.", "The optical frequencies at Γ are without the shift of the longitudinal modes.", "The sums over the modes are given whether or not the crystal survives to each temperature, and leave out anharmonicity and thermal expansion.", "An instability between the calculated wavevectors could be missed, as could a weak one to a uniform strain.", "The Debye temperature is that of a Debye spectrum with the same mean frequency, and can lie far from the usual one, which rests on the sound waves.", "The dispersion's lines are in the reciprocal axes of the conventional cell, and run from Γ up to the wave that doubles the primitive cell. A point with * is interpolated, which is least sure for the lowest branches, and can make a real mode imaginary. At ζ = 0 the longitudinal modes have their shift for that direction.", "Wavevectors q are in the reciprocal axes of the conventional cell.", "The remaining notes are on the crystal's structure and ground state.", "The gap in r²SCAN is typically 20 to 30% too narrow, by our tests."], "values": {"has_imaginary_modes": false, "highest_frequency_cm-1": 656, "optical_frequencies_at_gamma_cm-1": [49, 56, 58, 66, 67, 77, 79, 88, 89, 108, 111, 113, 114, 127, 153, 166, 191, 243, 243, 243, 254, 262, 263, 265, 299, 308, 311, 314, 324, 329, 330, 341, 346, 347, 374, 386, 401, 410, 418, 421, 433, 447, 496, 505, 513, 533, 535, 537, 538, 543, 547, 597, 598, 604, 605, 607, 635], "highest_longitudinal_frequency_at_gamma_cm-1": 647, "frequencies_at_zone_boundary_cm-1": {"q = (1/2, 0, 1/2)": [13, 13, 54, 54, 60, 60, 79, 79, 90, 90, 119, 119, 125, 125, 134, 134, 167, 167, 178, 178, 204, 204, 226, 226, 266, 266, 298, 298, 331, 331, 349, 349, 362, 362, 365, 365, 375, 375, 386, 386, 404, 404, 433, 433, 442, 442, 489, 489, 530, 530, 544, 544, 568, 568, 577, 577, 589, 589, 648, 648], "q = (0, 0, 1)": [34, 34, 39, 39, 44, 64, 65, 72, 86, 87, 91, 94, 106, 108, 114, 124, 131, 143, 172, 191, 244, 251, 252, 254, 264, 271, 274, 290, 310, 311, 315, 323, 326, 330, 341, 345, 347, 374, 389, 402, 403, 403, 420, 443, 447, 494, 506, 524, 533, 535, 536, 541, 543, 586, 599, 604, 606, 625, 635, 647], "q = (1/2, 1/2, 0)": [40, 42, 47, 49, 49, 56, 64, 65, 104, 109, 115, 115, 128, 130, 136, 142, 154, 161, 180, 187, 201, 211, 236, 239, 244, 249, 306, 313, 333, 336, 341, 341, 345, 349, 367, 372, 374, 378, 389, 394, 403, 408, 418, 422, 454, 458, 493, 498, 516, 519, 546, 548, 564, 572, 576, 581, 584, 598, 640, 652], "q = (0, 1/2, 1/2)": [46, 46, 51, 51, 55, 55, 63, 63, 81, 81, 98, 98, 109, 109, 120, 120, 132, 132, 189, 189, 218, 218, 256, 256, 276, 276, 288, 288, 299, 299, 323, 323, 325, 325, 339, 339, 368, 368, 383, 383, 420, 420, 437, 437, 489, 489, 505, 505, 530, 530, 543, 543, 569, 569, 593, 593, 621, 621, 630, 630]}, "dispersion_cm-1": {"(ζ, 0, 0)": {"ζ = 0": [0, 0, 0, 49, 57, 66, 67, 77, 79, 79, 88, 91, 108, 111, 113, 114, 127, 153, 166, 191, 243, 243, 243, 254, 262, 263, 266, 299, 308, 311, 314, 324, 329, 330, 341, 346, 374, 380, 386, 401, 418, 421, 433, 447, 448, 496, 505, 513, 533, 535, 537, 538, 543, 590, 598, 605, 605, 607, 635, 647], "ζ = 1/2*": [12, 14, 45, 58, 60, 67, 75, 80, 88, 91, 118, 122, 123, 127, 133, 134, 164, 173, 173, 182, 200, 209, 225, 227, 260, 275, 294, 300, 330, 332, 346, 352, 357, 363, 366, 367, 373, 376, 386, 386, 400, 407, 432, 434, 440, 444, 487, 491, 526, 533, 544, 545, 565, 574, 575, 581, 582, 593, 641, 656], "ζ = 1": [34, 34, 39, 39, 44, 64, 65, 72, 86, 87, 91, 94, 106, 108, 114, 124, 131, 143, 172, 191, 244, 251, 252, 254, 264, 271, 274, 290, 310, 311, 315, 323, 326, 330, 341, 345, 347, 374, 389, 402, 403, 403, 420, 443, 447, 494, 506, 524, 533, 535, 536, 541, 543, 586, 599, 604, 606, 625, 635, 647]}, "(0, ζ, 0)": {"ζ = 0": [0, 0, 0, 49, 56, 66, 67, 77, 79, 80, 89, 89, 108, 111, 113, 114, 127, 153, 166, 191, 243, 243, 243, 254, 263, 265, 266, 299, 308, 311, 324, 324, 329, 330, 341, 346, 347, 374, 386, 410, 418, 421, 433, 447, 462, 496, 505, 513, 533, 535, 537, 538, 547, 596, 597, 598, 605, 607, 635, 642], "ζ = 1/2*": [25, 47, 50, 51, 55, 57, 61, 79, 82, 83, 94, 101, 107, 110, 114, 124, 124, 134, 183, 193, 217, 218, 251, 263, 273, 280, 282, 296, 296, 300, 322, 325, 325, 327, 338, 339, 367, 370, 383, 384, 417, 427, 427, 441, 485, 498, 502, 505, 529, 531, 543, 543, 559, 578, 592, 594, 607, 627, 628, 644], "ζ = 1": [34, 34, 39, 39, 44, 64, 65, 72, 86, 87, 91, 94, 106, 108, 114, 124, 131, 143, 172, 191, 244, 251, 252, 254, 264, 271, 274, 290, 310, 311, 315, 323, 326, 330, 341, 345, 347, 374, 389, 402, 403, 403, 420, 443, 447, 494, 506, 524, 533, 535, 536, 541, 543, 586, 599, 604, 606, 625, 635, 647]}, "(0, 0, ζ)": {"ζ = 0": [0, 0, 0, 49, 56, 57, 66, 67, 77, 79, 88, 89, 108, 111, 113, 127, 153, 155, 166, 196, 243, 243, 254, 256, 262, 263, 265, 299, 308, 312, 314, 324, 329, 330, 341, 346, 347, 374, 386, 401, 410, 418, 421, 445, 447, 496, 505, 513, 533, 535, 538, 543, 547, 597, 598, 605, 605, 607, 626, 635], "ζ = 1/2*": [19, 23, 44, 52, 52, 56, 63, 64, 76, 85, 87, 91, 108, 111, 111, 126, 146, 148, 169, 194, 243, 246, 254, 259, 262, 264, 267, 297, 309, 311, 314, 323, 328, 330, 341, 346, 346, 374, 387, 402, 406, 412, 419, 444, 447, 495, 505, 519, 532, 535, 537, 543, 544, 589, 600, 603, 605, 623, 626, 641], "ζ = 1": [34, 34, 39, 39, 44, 64, 65, 72, 86, 87, 91, 94, 106, 108, 114, 124, 131, 143, 172, 191, 244, 251, 252, 254, 264, 271, 274, 290, 310, 311, 315, 323, 326, 330, 341, 345, 347, 374, 389, 402, 403, 403, 420, 443, 447, 494, 506, 524, 533, 535, 536, 541, 543, 586, 599, 604, 606, 625, 635, 647]}}, "density_of_states": {"bin_width_cm-1": 40, "percent_of_modes": [3, 10, 9, 6, 5, 4, 6, 6, 9, 8, 5, 4, 4, 8, 7, 3, 2]}, "mean_frequency_cm-1": 313, "mean_frequency_by_element_cm-1": {"Cs": 74, "Li": 425, "Ga": 244, "O": 365}, "debye_temperature_of_the_mean_frequency_K": 600, "widest_gap_cm-1": 0, "zero_point_energy_meV_per_atom": 58.2, "vibrational_free_energy_meV_per_atom": {"50 K": 58, "100 K": 55, "200 K": 42, "298 K": 21, "600 K": -81, "1000 K": -272}, "vibrational_entropy_J_per_K_mol_atoms": {"50 K": 3.2, "100 K": 8.0, "200 K": 16.8, "298 K": 24.1, "600 K": 39.5, "1000 K": 51.7}, "isochoric_heat_capacity_J_per_K_mol_atoms": {"50 K": 4.8, "100 K": 9.3, "200 K": 16.3, "298 K": 20.0, "600 K": 23.5, "1000 K": 24.4}, "isochoric_specific_heat_at_298_K_J_per_g_K": 0.476, "mean_on_site_force_constant_N_per_m": {"Cs": 53, "Li": 80, "Ga": 364, "O": 150}, "rms_displacement_along_one_axis_at_298_K_Å": {"Cs": 0.146, "Li": 0.113, "Ga": 0.085, "O": 0.102}, "rms_displacement_along_one_axis_at_0_K_Å": {"Cs": 0.047, "Li": 0.081, "Ga": 0.039, "O": 0.062}, "rms_displacement_by_axis_at_298_K_Å": {"Cs": {"a": 0.149, "b": 0.15, "c": 0.14}, "Li": {"a": 0.105, "b": 0.103, "c": 0.128}, "Ga": {"a": 0.076, "b": 0.078, "c": 0.1}, "O": {"a": 0.092, "b": 0.094, "c": 0.117}}}, "structure": {"cell": {"a": 5.021, "b": 9.987, "c": 11.854}, "sites": [["Cs", "8j", 0.2394, 0.1276, 0], ["Li", "4a", 0, 0, 0.25], ["Li", "8g", 0, 0.2404, 0.25], ["Ga", "4b", 0.5, 0, 0.25], ["O", "16k", 0.2329, 0.3822, 0.1765]], "relaxed_in": "r²SCAN", "starting_structure": "a calculated one from the Materials Project"}, "ground_state": {"method": "r²SCAN", "program": "dft", "energy_above_hull_meV_per_atom": 0, "magnetic_order": "none"}, "notes_on_the_results": {"notes": ["The zone's boundary is listed only where a wave doubles the cell. The softest mode there has 100% of its kinetic energy on Cs. Cs moves furthest.", "The spectrum has no gap wider than 6 cm⁻¹."]}, "run_times": {"this_property": ["r²SCAN single point, 77 runs: from 9 s (20 atoms, 64 k-points) to 29 s (40 atoms, 32 k-points) on 16 vCPUs, summing to 24 min.", "r²SCAN DFPT permittivity and Born charges with their ground state (20 atoms, 45 k-points, further k-points of its own for the field's response): 12 s on 16 vCPUs (AMD EPYC).", "phonopy, phonon spectrum and thermal properties from given force constants (20 atoms): 5 s on 4 vCPUs (AMD EPYC).", "phonopy, phonon density of states from given force constants (20 atoms): 3 s on 4 vCPUs (AMD EPYC).", "phonopy, phonon dispersion from given force constants (20 atoms): 2 s on 4 vCPUs (AMD EPYC).", "Together these used 6.5 vCPU-hours."]}}